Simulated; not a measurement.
{"formula": "CsGdO2", "space_group": "P6_3/mmc", "property": "magnetic ground state among collinear orders", "method": {"name": "r²SCAN", "program": "dft", "known_error": "On compounds whose moments are Gd's in our tests, it told rightly whether a magnet has a net moment or is an antiferromagnet in 74 of 88, and gave a net moment to 14 of the 68 antiferromagnets. Its competing phases and elements may have used any of our builds. Put on one zero, their energies agreed within 0.13 meV per atom in nine of ten, but about one magnetic run in fifty ended in another state."}, "notes": ["The moments are spins alone, and a site's is that within a sphere whose radius is about 0.4 of its atom's shortest bond.", "The gap in r²SCAN is typically 20 to 30% too narrow, by our tests.", "The nearest spins form triangles, whose three spins can't all be opposed. So a non-collinear order, which this search leaves out, may be lower."], "caution": "Some of these results are doubtful; see the notes after them.", "structure": {"cell": {"a": 3.589, "c": 13.691}, "sites": [["Cs", "2c", "1/3", "2/3", 0.25], ["Gd", "2a", 0, 0, 0], ["O", "4f", "1/3", "2/3", 0.5834]], "relaxed_in": "r²SCAN", "starting_structure": "a calculated one from the Materials Project"}, "values": {"magnetic_order": "antiferromagnetic", "kind_of_order_is_decided_in_this_method": true, "net_moment_μB_per_formula_unit": 0.0, "site_moments_μB": {"Gd": [6.87, -6.87]}, "list_of_orders": [{"order": "spins opposed in 2/3 of the Gd–Gd pairs at 3.59 Å, 2/3 at 6.22 Å and half at 6.85 Å", "energy_meV_per_magnetic_atom": -4.0}, {"order": "the ground state's order (spins opposed in 2/3 of the Gd–Gd pairs at 3.59 Å, 2/3 at 6.22 Å and all at 6.85 Å)", "energy_meV_per_magnetic_atom": -4.0}, {"order": "spins opposed in 2/3 of the Gd–Gd pairs at 3.59 Å, 2/3 at 6.22 Å and none at 6.85 Å", "energy_meV_per_magnetic_atom": -4.0}, {"order": "spins opposed in 2/3 of the Gd–Gd pairs at 3.59 Å, 1/3 at 6.22 Å and none at 6.85 Å", "energy_meV_per_magnetic_atom": -4.0}, {"order": "parallel spins", "energy_meV_per_magnetic_atom": 0}]}, "ground_state": {"method": "r²SCAN", "program": "dft", "energy_above_hull_meV_per_atom": 0}, "notes_on_the_results": {"notes": ["By their coarse meshes of k-points, the list's energies can be several meV off.", "Spins are opposed in 2/3 of the Gd–Gd pairs at 3.59 Å. The spins form alternating (102) layers, 2.8 Å apart.", "This is the lowest state found from eight collinear starts. The list's distances and energies, per Gd, are from rougher runs with fewer k-points, on the structure relaxed from parallel spins. With the full k-points, and relaxed only where that promised a gain, this state lies 4.0 meV per Gd below parallel spins. Relaxing this order promised next to no gain, so its structure is the one to which the parallel start relaxed. The list leaves out further states, from −2.0 up."]}}